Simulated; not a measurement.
{"step": "CH2NH* → CHNH* + H*", "face": "Rh(111)", "about": "Part of a network of reactions for the thermal atomic layer deposition of Rh on itself. The slab was cut from the crystal at rev-vdW-DF2's lattice (a = 3.811 Å), and is 6.6 Å thick, with its lowest 50% of atoms held. In rev-vdW-DF2's tests of this slab with Cl, CO and an adatom, a finer k-mesh than the energies' moved an energy of adsorption by up to 0.01 eV (0.6%), a wider cell (where the site was the same) by 0.04 eV (2.1%), and more held layers by 0.06 eV (3.0%), where the percentages are of those energies' mean size. The clean slab has no moment in rev-vdW-DF2, but r²SCAN+rVV10 has a magnetic state that is 3 meV an atom lower, which isn't used.", "method": "Plane-wave PAW DFT in our DFT code. rev-vdW-DF2 made the structures and vibrations, from starts that learned potentials proposed, and r²SCAN+rVV10, optB88-vdW and RPBE are single points on those structures. optB88-vdW is close kin to rev-vdW-DF2, so their agreement shows little, and RPBE has no dispersion, so it binds large fragments too weakly. A star marks what is adsorbed. Each fragment is alone in its cell on a clean face, where a film that grows is crowded and rough. Energies are electronic, with no zero-point energy unless they say so. The slab is Rh64, with its lowest 32 atoms held, in a cell of 1.01 nm² by 22.5 Å, with a dipole correction. Its k-mesh is 2×2 shifted for structures and 3×3 shifted for energies, which are extrapolated from a Gaussian smearing of 0.2 eV. Each energy had a search for lower electronic states. rev-vdW-DF2's also tested for a magnet, and the other methods have spin only where it found one. Wavenumbers are with the slab held still, so by the reduced mass the stretch of a bond to one of its atoms is too low, by up to about half where that atom is much the lighter. Reactants and products are each at their lowest found, and apart, from runs that aren't among those timed here. Free molecules and solids were relaxed in rev-vdW-DF2 too, in cells and meshes of their own, and each method has one cutoff for them and the slab. Atoms count as bonded within 1.22 times the sum of their covalent radii plus 0.1 Å, and hollows of different stacking aren't told apart.", "search": "The learned potential PET-MAD began 18 scans and 40 guesses with the bonds half made, and refined the lowest, which it also tried at 24 other places. Another learned potential climbed from 32 copies of the lowest tops. DFT tried 2 of the lowest paths, and a lower one may exist. Moves between sites and conformers are taken to be faster than the step. One calculator jumped between all these structures, which is the likely cause of any warning on its trajectory's energy.", "known_errors": ["Against 15 barriers of small molecules on Ru, Rh, Ir and NiAl, derived from measurements (three are those of functionals that match molecular beams, one of them RPBE), the mean absolute error was 0.41 eV (46% of the mean size) in rev-vdW-DF2, 0.50 (55%) in r²SCAN+rVV10, 0.35 (39%) in optB88-vdW and 0.16 (18%) in RPBE. On average rev-vdW-DF2 put the 7 from the gas 0.56 eV (77%) too low, the 5 splittings on the surface 0.29 eV (31%) too low and the 3 recombinations 0.28 eV (22%) too high. In rev-vdW-DF2, 29 differences between them of over 0.2 eV (0.87 on average) were 58% off, and 86% had the right sign. So rev-vdW-DF2 missed our pass mark (0.2 eV and 25%, with differences under 50% off and 85% right in sign). RPBE met it. Trends between faces are barely tested. No measured case had a halogen, a precursor or a large ligand, or was on Mo or a silicide.", "A random 162 steps were searched again on PET-MAD alone, about three times as hard and from another seed. In rev-vdW-DF2 its top was over 0.1 eV lower (about 14% of a typical barrier) in 24, and that much higher in 11. Only 10 of the lower ones were converged saddles that lead to the products, and those were at most 0.5 eV lower.", "As a test of the program alone, VASP made r²SCAN+rVV10 single points on the same structures for 1099 steps of smaller fragments without spin. Its barriers differed from our DFT code's by a mean 0.004 eV (0.6% of their mean size), and by at most 0.03."], "outcome": "The top is a saddle that was converged on DFT's forces, with a negative curvature along its mode. DFT relaxations from its two sides gave the structures before and after it. Those could stop at 0.05 eV/Å, so either may be a shelf and no true minimum.", "top_above_the_reactants_eV": {"rev-vdW-DF2": 0.44, "r²SCAN+rVV10": 0.39, "optB88-vdW": 0.53, "RPBE": 0.52, "range": "0.14 eV, 30% of their mean size (0.14 eV without RPBE)"}, "top_above_the_free_molecule_eV": {"rev-vdW-DF2": -1.28, "r²SCAN+rVV10": -1.57, "optB88-vdW": -1.11, "RPBE": -0.3, "range": "1.27 eV, 119% of their mean size (0.46 eV without RPBE)", "signs": "agree"}, "reaction_energy_eV": {"rev-vdW-DF2": -0.25, "r²SCAN+rVV10": -0.35, "optB88-vdW": -0.15, "RPBE": -0.16, "range": "0.20 eV, 88% of their mean size (0.20 eV without RPBE)", "signs": "agree"}, "rates": {"about": "By transition-state theory, at kT/h over the highest in free energy of the top and the two sides, with no tunnelling, diffusion or count of equivalent paths. Where two fragments meet, a constant is per site, and is to be multiplied by both coverages. The adsorbate's atoms vibrate harmonically on a rigid slab, with imaginary modes and those under 50 cm⁻¹ raised to that, which understates the entropy of what is loosely bound.", "°C": [200, 300, 400], "forward": {"rev-vdW-DF2_zero_point_change_to_the_top_eV": -0.13, "rev-vdW-DF2_prefactor_over_the_top_at_300_°C_per_s": "9.3e+12", "log10_rate_constant_per_s": {"rev-vdW-DF2": [9.6, 10.2, 10.7], "r²SCAN+rVV10": [10.2, 10.7, 11.1], "optB88-vdW": [8.6, 9.4, 10.0], "RPBE": [8.8, 9.6, 10.1], "range": [1.6, 1.3, 1.1], "range_without_RPBE": [1.6, 1.3, 1.1]}}, "backward": {"rev-vdW-DF2_zero_point_change_to_the_top_eV": 0.01, "rev-vdW-DF2_prefactor_over_the_top_at_300_°C_per_s": "8.8e+12", "log10_rate_constant_per_s": {"rev-vdW-DF2": [5.5, 6.8, 7.7], "r²SCAN+rVV10": [5.0, 6.4, 7.4], "optB88-vdW": [5.5, 6.8, 7.8], "RPBE": [5.6, 6.9, 7.8], "range": [0.6, 0.5, 0.4], "range_without_RPBE": [0.5, 0.4, 0.4]}}, "from_the_gas": {"about": "Of an ideal gas that is trapped at every collision, and then either leaves or takes this step, on 15 sites a nm².", "collisions_per_site_and_s_at_10_Pa": [15000.0, 14000.0, 13000.0], "log10_chance_per_collision": {"rev-vdW-DF2": [0.0, 0.0, 0.0], "r²SCAN+rVV10": [0.0, 0.0, 0.0], "optB88-vdW": [0.0, 0.0, 0.0], "RPBE": [-1.0, -1.6, -2.0], "range": [1.0, 1.6, 2.0], "range_without_RPBE": [0.0, 0.0, 0.0]}}}, "in_rev-vdW-DF2": {"apart": {"CH2NH*": "C to 1 Rh; N to 2 Rh", "CHNH*": "C to 2 Rh; N to 2 Rh", "H*": "H to 3 Rh"}, "along_the_path": {"before": {"eV_against_the_top_on_the_structures_mesh": -0.08, "parting_C1–H3_Å": 1.17, "bonded": "C to 2 Rh; H to 1 Rh; N to 2 Rh"}, "top": {"eV_against_the_top_on_the_structures_mesh": 0.0, "parting_C1–H3_Å": 1.45, "bonded": "C to 2 Rh; H to 1 Rh; N to 2 Rh"}, "after": {"eV_against_the_top_on_the_structures_mesh": -0.67, "parting_C1–H3_Å": 2.79, "bonded": "C to 2 Rh; H to 3 Rh; N to 2 Rh"}}, "at_the_top": {"bonds_to_the_slab_Å": {"C1–Rh(s)": [2.04, 2.18], "H3–Rh(s)": [1.64], "N4–Rh(s)": [2.05, 2.16]}, "own_bonds_Å": {"C1–H2": 1.1, "C1–N4": 1.37, "N4–H5": 1.02}, "bader_charge_e": -0.26, "bader_charges_e": {"C1": 0.26, "H2": 0.08, "H3": 0.02, "N4": -1.02, "H5": 0.4}, "work_function_eV": {"clean": 5.43, "with_it": 4.68}, "d_band_centre_of_the_bonded_atoms_when_clean_eV": -1.77, "largest_move_of_a_slab_atom_Å": 0.15, "wavenumbers_cm-1": "693i 231 254 301 427 554 639 683 902 1086 1204 1246 1827 3008 3373", "structure_Å": "C1 0.00 0.00 1.71; H2 -0.67 -0.21 2.55; H3 0.84 -1.18 1.74; N4 0.70 1.17 1.69; H5 0.59 1.84 2.47; Rh(s) 0.58 -1.15 0.12; Rh(s) -0.80 1.28 0.14; Rh(s) 1.96 1.28 0.08"}}, "notes": ["No barrier was sought between the gas and its adsorbed state."], "run_times": ["a search for a fragment's poses with the learned potential PET-MAD (69 atoms): 109 s on 16 vCPUs (Intel Xeon).", "a search for a step's saddles with the learned potential PET-MAD (69 atoms): 692 s on 16 vCPUs (AMD EPYC).", "rev-vdW-DF2 search for a saddle and its ends in our DFT code, with the learned potential PET-MAD choosing the steps (69 atoms): 729 s on 16 vCPUs (AMD EPYC).", "rev-vdW-DF2 relaxation of a slab in our DFT code (64 atoms): 27 s on 16 vCPUs (AMD EPYC).", "rev-vdW-DF2 single point on a slab in our DFT code, with a search for lower electronic states, 3 runs (64 to 69 atoms): 21 to 500 s each on 16 vCPUs (AMD EPYC).", "r²SCAN+rVV10 single point on a slab in our DFT code, with a search for lower electronic states, 2 runs (64 to 69 atoms): 103 to 191 s each on 16 vCPUs (AMD EPYC).", "optB88-vdW single point on a slab in our DFT code, with a search for lower electronic states, 2 runs (64 to 69 atoms): 43 to 79 s each on 16 vCPUs (AMD EPYC).", "RPBE single point on a slab in our DFT code, with a search for lower electronic states, 2 runs (64 to 69 atoms): 26 to 53 s each on 16 vCPUs (AMD EPYC).", "searches for saddles and their ends with a learned potential, and not DFT (69 atoms): 18 s on one shared H100.", "rev-vdW-DF2 force constants of an adsorbate by finite differences in our DFT code (69 atoms): 439 s on 16 vCPUs (AMD EPYC)."]}